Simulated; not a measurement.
{"formula": "W2MoTe2Se4", "space_group": "P-6m2", "property": "spin–orbit splittings at the band edges", "method": {"name": "r²SCAN with spin–orbit coupling", "program": "dft", "known_error": "In our tests on 11 semiconductors with no atom heavier than tellurium, r²SCAN's split-off energies were typically 5% under the measured ones (in Carrier and Wei, arXiv:cond-mat/0403409), while its gaps are usually too narrow, and its spin splittings have had only one test against measurement (Sakano et al., arXiv:1205.3005)."}, "notes": ["The bands, and so the gap, were made self-consistent with spin–orbit coupling, with no atom moved.", "The remaining notes are on the crystal's structure and ground state.", "Without spin–orbit coupling, a narrow gap in r²SCAN+rVV10 of a compound of Sb, Te, Hg or Tl can be too wide as well as too narrow."], "values": {"r²SCAN_gap_without_the_coupling_eV": 0.87, "r²SCAN_gap_with_the_coupling_eV": 0.8, "valence_top_at": "H", "conduction_bottom_at": "H", "valence_spin_splitting_meV": 180, "conduction_spin_splitting_meV": 28}, "structure": {"cell": {"a": 3.372, "c": 20.915}, "sites": [["W", "2g", 0, 0, 0.3295], ["Mo", "1c", "1/3", "2/3", 0], ["Te", "2g", 0, 0, 0.089], ["Se", "2h", "1/3", "2/3", 0.251], ["Se", "2h", "1/3", "2/3", 0.4079]], "relaxed_in": "r²SCAN+rVV10", "starting_structure": "a calculated one from the Alexandria database"}, "ground_state": {"method": "r²SCAN+rVV10", "program": "dft", "energy_above_hull_meV_per_atom": 40, "magnetic_order": "none"}, "notes_on_the_results": {"notes": ["Without the coupling, neither edge is a threefold level that lies clear of the other bands, so no split-off energy is given.", "Spins at the valence edge: the band's two branches lie 175 meV apart, with their spins along [0 0 1]. The edge is a valley away from the k-points at which time reversal makes them meet, so it has no linear coefficient. Of such points the band comes nearest to the edge at L, 39 meV lower, near which its branches part by 2αk, with α of 0.80 eV Å along [0 1 0] and next to nothing across it.", "Spins at the conduction edge: the next level's spin isn't opposed to the edge's. The edge and the nearest level with an opposed spin lie 28 meV apart, with their spins along [0 0 1]. The edge is a valley away from the k-points at which time reversal makes them meet, so it has no linear coefficient."]}, "run_times": {"this_property": ["r²SCAN single point, 2 runs (9 atoms): 10 s (98 k-points) and 19 s (242 k-points) on 4 vCPUs (AMD EPYC).", "r²SCAN single point with band energies, 3 runs (9 atoms, 162 k-points): from 19 s (bands at 12 k-points) to 37 s (bands at 80 k-points) on 4 vCPUs (AMD EPYC), summing to 81 s.", "r²SCAN+SOC single point with band energies (9 atoms, 128 k-points, with a search for the band edges over many further k-points): 45 s on 16 vCPUs (AMD EPYC).", "Together these used 19 vCPU-minutes."]}}